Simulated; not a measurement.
{"formula": "Sc11Nb3O24", "space_group": "P1", "property": "point defect", "of": {"defect": "interstitial Sc"}, "method": {"name": "HSE06 supercell at one k-point, with the atoms held where r²SCAN left them after a search in PBEsol, and corrected for its size", "program": "VASP 6.6.1, with our DFT code for the band gap and the permittivities, and pydefect 0.10.1 for the correction"}, "notes": ["Charges from +3 to +1 were calculated, in a supercell of 114 atoms whose images lie 9.3 Å apart. There, at one mean-value k-point, away from Γ, VASP relaxed ten defect structures with PBEsol, and then, with r²SCAN, the best at each charge that the defect held. A relaxation stops, often at its first step in the second functional, once it is predicted to gain under 4 meV more in the first or 8 meV in the second, and that gain is counted. One that runs out of steps may have up to 50 meV left. The size correction (after Kumagai and Oba) uses a static permittivity of 25 to 35 by axis.", "Where Sc has a partly filled d or f shell, its levels are less sure, since its structures and spins come from semilocal functionals, and a hybrid too can misplace such a shell.", "Each charge's spin was chosen at a k-point that splits degenerate levels, and in PBEsol unless another came close there, so a higher one may be the true one. Only its likeliest places were calculated, so a lower one may have been missed. Only the nearest neighbours are listed, so longer bonds may be left out.", "In such a compound of Nb, HSE06's gap may be too wide as well as too narrow, and the levels' depths err with it.", "The remaining notes are on the crystal's structure and ground state.", "In a wide-gap oxide of Ti, V, Nb, Ta, Mo or W, the gap in r²SCAN is typically 0 to 15% below the measured edge of absorption, by our tests."], "structure": {"cell": {"a": 7.866, "b": 7.887, "c": 7.921, "alpha": 71.33, "beta": 72.25, "gamma": 72.31}, "sites": [["Sc", "1a", 0, 0, 0], ["Sc", "1a", 0.02, 0.7955, 0.6767], ["Sc", "1a", 0.1776, 0.3567, 0.8835], ["Sc", "1a", 0.2123, 0.1602, 0.5556], ["Sc", "1a", 0.3159, 0.971, 0.2177], ["Sc", "1a", 0.4994, 0.4954, 0.4864], ["Sc", "1a", 0.5347, 0.2833, 0.176], ["Sc", "1a", 0.6789, 0.8613, 0.3817], ["Sc", "1a", 0.7099, 0.6495, 0.0634], ["Sc", "1a", 0.8231, 0.4649, 0.7112], ["Sc", "1a", 0.8914, 0.1789, 0.3511], ["Nb", "1a", 0.0995, 0.5815, 0.2858], ["Nb", "1a", 0.3928, 0.6759, 0.8419], ["Nb", "1a", 0.6062, 0.0791, 0.7762], ["O", "1a", 0.0194, 0.2416, 0.7842], ["O", "1a", 0.0208, 0.3498, 0.4033], ["O", "1a", 0.0982, 0.1642, 0.1095], ["O", "1a", 0.1123, 0.9897, 0.4583], ["O", "1a", 0.1904, 0.8041, 0.1544], ["O", "1a", 0.2032, 0.8935, 0.7818], ["O", "1a", 0.2502, 0.5063, 0.0333], ["O", "1a", 0.2794, 0.5882, 0.6887], ["O", "1a", 0.3298, 0.4332, 0.3643], ["O", "1a", 0.3787, 0.2137, 0.6912], ["O", "1a", 0.4371, 0.0641, 0.3713], ["O", "1a", 0.4749, 0.1511, 0.0073], ["O", "1a", 0.52, 0.7443, 0.285], ["O", "1a", 0.5157, 0.8382, 0.8952], ["O", "1a", 0.588, 0.6626, 0.6169], ["O", "1a", 0.6056, 0.4887, 0.9466], ["O", "1a", 0.6918, 0.3027, 0.6441], ["O", "1a", 0.6911, 0.4024, 0.2686], ["O", "1a", 0.742, 0.9841, 0.5552], ["O", "1a", 0.7774, 0.0793, 0.1919], ["O", "1a", 0.8303, 0.9384, 0.8685], ["O", "1a", 0.8809, 0.7072, 0.1903], ["O", "1a", 0.9333, 0.5636, 0.8676], ["O", "1a", 0.9698, 0.6586, 0.5079]], "relaxed_in": "r²SCAN", "starting_structure": "a calculated one from the Materials Project"}, "values": {"host_band_gap_eV": 4.8, "stable_charges": [3, 2, 1, 0], "further_charges_may_be_stable": true, "transition_levels": [{"charges": "+3/+2", "above_valence_band_eV": 3.61, "below_conduction_band_eV": 1.19}, {"charges": "+2/+1", "above_valence_band_eV": 4.36, "below_conduction_band_eV": 0.44}, {"charges": "+1/0", "above_valence_band_eV": null, "below_conduction_band_eV": null}]}, "ground_state": {"method": "r²SCAN", "program": "our DFT code", "energy_above_hull_meV_per_atom": 8, "magnetic_order": "none"}, "notes_on_the_results": {"notes": ["VASP then ran HSE06 on three of the defect's structures and on the perfect cell, with the atoms held. Those are the states that were stable in r²SCAN or might become so, with any other spin that lay lowest in PBEsol but that neither of the two could hold, and the hybrid hasn't tested any other charge. The valence-band top is the perfect cell's highest level, moved by r²SCAN's step from its k-point to the true top, and the gap of 4.8 eV is HSE06's by our DFT code.", "As the Fermi level rises through the gap, the defect's charge goes from +3 to +2, then +1, then 0. (+3/+2) lies 3.61 eV above the valence-band top and 1.19 eV below the conduction-band bottom. (+2/+1) lies 4.36 eV above the valence-band top and 0.44 eV below the conduction-band bottom. (+1/0) isn't settled: at a charge of 0, a further electron may well be held like the one before it, but this method can't show by how much. It isn't known whether the defect can turn negative.", "Counting from the valence-band top, the study from r²SCAN's energies, in the same gap, has (+3/+2) at 3.68 eV; (+2/+1) at 4.26 eV; (+1/0) not settled.", "At a charge of +3, it has 6 O at 2.01 to 2.07 Å. At a charge of +2, with one unpaired electron and 86% of the atoms' spin on one Nb, it has 6 O at 2.02 to 2.04 Å. At a charge of +1, with two unpaired electrons and 81% of the atoms' spin on two Nb, it has 6 O at 2.06 to 2.11 Å."], "on_the_method": {"known_error": "This sort of defect wasn't checked systematically, but donors' levels deeper than 0.1 eV were 0.3 eV from measured ones on average, and anion vacancies' 0.5 eV."}}, "run_times": {"this_property": ["Our DFT code, r²SCAN single point (38 atoms, 3×3×3 k-mesh): 71 s on 4 vCPUs (AMD EPYC).", "Our DFT code, HSE06 single point with band energies (38 atoms, 12 k-points, bands at 3 k-points): 5.1 min on 16 vCPUs (Intel Xeon).", "Our DFT code, r²SCAN single point with band energies (38 atoms, 60 k-points, bands at 4 k-points): 29 s on 16 vCPUs (AMD EPYC).", "Our DFT code, r²SCAN DFPT Γ-point phonons, permittivity and Born charges with their ground state (38 atoms, 3×3×3 k-mesh, further k-points of its own for the field's response): 4.9 min on 16 vCPUs (AMD EPYC).", "pydefect, finite-size charge corrections, 16 runs: 2 to 4 s each on 4 vCPUs, summing to 47 s.", "Its runs, timed or not, include those on the perfect crystal, and the semilocal search for the defect's structures."]}}